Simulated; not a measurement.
{"formula": "Ga2O3", "space_group": "C2/m", "property": "a dopant's or impurity's charge states, levels and formation energy", "of": {"defect": "interstitial H"}, "series": ["Guests between the atoms in Ga2O3 (C2/m)", "H between the atoms in different crystals"], "results": {"r²SCAN": {"method": {"name": "r²SCAN supercell at one k-point, searched from several starting structures in PBEsol, corrected for its size, and set against HSE06's band edges, with the energies of the states that are stable or nearly so from a larger supercell of 160 atoms", "program": "VASP 6.6.1 for the supercells and the alignment of the band edges, and our DFT code for the host's permittivities, gap in HSE06 and competing phases, with our own scripts for the search, the relaxations and the size correction", "known_error": "As it's run here, 10 levels of interstitial hydrogen were 0.07 eV from measured ones on average, or 25% of their mean depth, and mostly too deep. The tests of the method as it's run here weren't blind: the calculation, and our rules for which values count, were refined after results on those cases had been seen, though nothing was fitted to them. With earlier builds and no larger supercell, a blind test passed our mark on hydrogen in eight semiconductors, whose depths were 0.07 eV from measured ones on average (17% of the mean depth). In wide gaps hydrogen came out deep where a shallow state is also seen. Formation energies were checked only for 8 interstitial 3d metals in Si, and were 0.43 eV (16%) from measured ones on average, and mostly too low.", "formation_energies": "They are VASP's, all lowered by 0.02 eV, which is our DFT code's difference from it on single points at a charge of +1, each with its own elements. That is because VASP's PAW files here are lighter."}, "values": {"host_band_gap_in_HSE06_eV": 4.2, "stable_charges": [1, 0], "transition_levels": [{"charges": "+1/0", "rests_on": "a hydrogen-like model with r²SCAN's band mass", "above_valence_band_eV": 4.17, "below_conduction_band_eV": 0.03, "kind": "shallow donor"}], "formation_energy_with_fermi_level_at_valence_band_top_eV": {"+1": -2.22, "0": 1.95, "-1": 6.39}, "formation_energy_with_fermi_level_in_mid_gap_eV": -0.12, "growth_for_these_energies": {"favours_the_defect": "most", "chemical_potentials_from_elements_at_0_K_eV": {"H": -0.71}, "in_equilibrium_with": ["H₂ gas at 1000 K and 1 bar"]}}, "bader_charges": {"method": "Bader's partition of r²SCAN's density in our DFT code, on VASP's structures and spins, in units of e. They are usually much smaller than formal charges.", "by_the_cell's_charge": {"+1": {"guest": 0.63, "nearest_neighbours": [{"element": "O", "count": 2, "mean_charge": -1.32, "in_the_perfect_crystal": -1.33}]}}}, "second_code": {"method": "Our DFT code repeated the stable states in r²SCAN as single points on VASP's structures and spins, with its own PAW files and its own energies of the elements. It then searched each for a lower electronic state, with the spin free and the atoms held. The structures, the band edges, any change in a larger supercell and any hydrogen-like estimate are taken from the first calculation, so those aren't checked.", "formation_energy_from_the_elements_in_mid_gap": {"VASP_eV": -0.81, "dft_eV": -0.83, "difference_as_percent": -3.0}, "search_by_charge": {"+1": "It found no state more than 0.05 eV lower."}}}, "HSE06": {"method": {"name": "HSE06 supercell at one k-point, with the atoms relaxed from where r²SCAN left them after a search in PBEsol, and corrected for its size, with r²SCAN's changes of energy in a larger supercell of 160 atoms", "program": "Our DFT code, after the semilocal runs in VASP 6.6.1, with our own scripts for the search, the relaxations and the size correction", "known_error": "As it's run here, 10 levels of interstitial hydrogen were 0.06 eV from measured ones on average, or 23% of their mean depth. The tests of the method as it's run here weren't blind: the calculation, and our rules for which values count, were refined after results on those cases had been seen, though nothing was fitted to them. With an earlier build of VASP, no larger supercell and the atoms held, a blind test passed our mark on hydrogen in eight semiconductors, whose depths were 0.09 eV from measured ones on average (20% of the mean depth). In wide gaps hydrogen came out deep where a shallow state is also seen."}, "values": {"host_band_gap_eV": 4.21, "stable_charges": [1, 0], "transition_levels": [{"charges": "+1/0", "rests_on": "a hydrogen-like model with r²SCAN's band mass", "above_valence_band_eV": 4.17, "below_conduction_band_eV": 0.03, "kind": "shallow donor"}]}}, "DD-RSH-CAM": {"method": {"name": "DD-RSH-CAM supercell at one k-point, with the atoms relaxed from where r²SCAN left them after a search in PBEsol, and corrected for its size, with r²SCAN's changes of energy in a larger supercell of 160 atoms", "program": "Our DFT code, after the semilocal runs in VASP 6.6.1, with our own scripts for the search, the relaxations and the size correction", "known_error": "As it's run here, 10 levels of interstitial hydrogen were 0.18 eV from measured ones on average, or 67% of their mean depth, and mostly too deep. We count that as a miss. The tests of the method as it's run here weren't blind: the calculation, and our rules for which values count, were refined after results on those cases had been seen, though nothing was fitted to them. With an earlier build of VASP, no larger supercell and the atoms held, a blind test passed our mark on hydrogen in eight semiconductors, whose depths were 0.13 eV from measured ones on average (29% of the mean depth). In wide gaps hydrogen came out deep where a shallow state is also seen."}, "values": {"host_band_gap_eV": 5.72, "stable_charges": [1, -1], "further_charges_may_be_stable": true, "transition_levels": [{"charges": "+1/-1", "above_valence_band_eV": 5.51, "below_conduction_band_eV": 0.21}]}}}, "agreement": "The functionals r²SCAN, HSE06 and DD-RSH-CAM agree that this defect can turn positive (a donor level), but not on whether it can also turn negative (an acceptor level): in r²SCAN and HSE06 it is stable at a charge of +1 and 0; in DD-RSH-CAM at +1 and −1. A level counts here however deep it is, and needn't dope the crystal. Further charges may be stable in DD-RSH-CAM. The one level that can be compared is (+1/0): r²SCAN and HSE06 make it shallow by the same hydrogen-like model, and differ by under 1% of the gap. These results aren't independent: the hybrids start from r²SCAN's structures and spins, or from each other's, and try no other charge, and r²SCAN takes HSE06's band edges.", "formation_energy_from_the_elements_in_mid_gap": {"about": "The guest comes from its element at 0 K, and any atom that it replaces returns to its own, so no compound limits their chemical potentials. The Fermi level is in the middle of HSE06's gap, and each method has its own lowest charge there. The elements have r²SCAN's structures and magnetic orders in each method, but for weak moments and moves worth under 0.05 eV, and any change that r²SCAN found in a larger supercell is added in each. Unless it's noted otherwise, the r²SCAN and rev-vdW-DF2 values are VASP's, shifted by our DFT code's difference from it on single points in r²SCAN. The HSE06 value comes from the same code and supercells as its levels, with no dispersion forces. The rev-vdW-DF2 value comes from single points in VASP on r²SCAN's structures and spins, at each charge within 0.5 eV of the lowest in r²SCAN. HSE06's and rev-vdW-DF2's formation energies haven't been checked against measurements.", "r²SCAN": {"program": "VASP, shifted towards our DFT code", "charge": 1, "energy_eV": -0.83}, "HSE06": {"program": "our DFT code", "charge": 1, "energy_eV": -0.9, "by_charge_with_fermi_level_at_valence_band_top_eV": {"+1": -3.0}}, "rev-vdW-DF2": {"program": "VASP, shifted towards our DFT code", "charge": 1, "energy_eV": -0.81}, "agreement": {"on_the_sign": "they agree", "spread_eV": 0.09, "spread_as_percent_of_the_mean_size": 11}}, "explaining_quantities": {"about": "These are for the first supercell, and the charges that came out stable, except those whose energy is only an estimate. Each functional relaxes from the last one's structure, and stops once it's predicted to gain under 8 meV more (16 in r²SCAN, after its first step), so distances may be a few hundredths of an Å off its own minimum, or still the last one's. One k-point can split bonds that should be equal, by as much as 6% for a soft centre in a narrow gap, and so a splitting of that size doesn't show a real distortion. A guest's move off its site may be false too. Orbitals are Kohn–Sham ones at the supercell's one k-point, which misses the band edges, and count from that functional's own valence-band top with no correction for the cell's charge, so they aren't transition levels. The nearest atoms needn't all be bonded.", "host_band_edges_on_r²SCAN's_structure_with_the_mean_potentials_aligned": {"r²SCAN": {"valence_band_top_eV": 0.0, "conduction_band_bottom_eV": 3.0}, "HSE06": {"valence_band_top_eV": -0.86, "conduction_band_bottom_eV": 3.34}}, "host_static_permittivity_in_r²SCAN_principal_values": [10.1, 10.5, 12.4], "r²SCAN": {"moments_and_shares": "within VASP's atomic spheres", "by_charge": {"+1": {"nearest_atoms_Å": {"O": [1.1, 1.33], "Ga": [2.38, 2.38]}, "largest_move_of_a_host_atom_Å": 0.2, "the_cell's_moment_μB": 0, "highest_filled_orbital": {"eV": -0.07, "percent_on_the_guest": 0}, "lowest_empty_orbital": {"eV": 3.78, "percent_on_the_guest": 0}}}}, "HSE06": {"moments_and_shares": "Hirshfeld's and Voronoi's, in our DFT code", "by_charge": {"+1": {"nearest_atoms_Å": {"O": [1.1, 1.33], "Ga": [2.37, 2.38]}, "largest_move_of_a_host_atom_Å": 0.2, "the_cell's_moment_μB": 0, "highest_filled_orbital": {"eV": -0.08, "percent_on_the_guest": 0}, "lowest_empty_orbital": {"eV": 5.01, "percent_on_the_guest": 0}}}}, "DD-RSH-CAM": {"moments_and_shares": "Hirshfeld's and Voronoi's, in our DFT code", "by_charge": {"+1": {"nearest_atoms_Å": {"O": [1.07, 1.34], "Ga": [2.36, 2.36]}, "largest_move_of_a_host_atom_Å": 0.21, "the_cell's_moment_μB": 0, "highest_filled_orbital": {"eV": -0.08, "percent_on_the_guest": 0}, "lowest_empty_orbital": {"eV": 6.55, "percent_on_the_guest": 0}}, "-1": {"nearest_atoms_Å": {"Ga": [1.69, 1.7], "O": [2.13, 2.3]}, "largest_move_of_a_host_atom_Å": 0.22, "the_cell's_moment_μB": 0, "highest_filled_orbital": {"eV": 1.94, "percent_on_the_guest": 40}, "lowest_empty_orbital": {"eV": 6.83, "percent_on_the_guest": 1}}}}}, "structure": {"host": {"relaxed_in": "r²SCAN", "relaxed_by": "our DFT code", "cell": {"a": 12.256, "b": 3.04, "c": 5.809, "beta": 103.81}, "sites": [["Ga", "4i", 0.0905, 0, 0.2948], ["Ga", "4i", 0.3413, 0, 0.1856], ["O", "4i", 0.1642, 0, 0.6091], ["O", "4i", 0.1733, 0, 0.0635], ["O", "4i", 0.4963, 0, 0.7562]], "starting_structure": "a measured one from the Crystallography Open Database"}, "defect_in_r²SCAN": {"supercell_vectors_Å": [[7.517, 1.52, -5.638], [-6.128, 7.599, -0.002], [4.74, 7.599, 5.643]], "the_16_nearest_atoms_from_the_guest_by_charge_Å": {"+1": [["O", 0.2, 0.0, -1.08], ["O", -0.24, 0.01, 1.31], ["Ga", -0.79, -1.59, -1.59], ["Ga", -0.79, 1.58, -1.59], ["Ga", 2.29, 0.0, -0.94], ["Ga", 0.74, -1.55, 1.79], ["Ga", 0.74, 1.56, 1.8], ["Ga", -2.27, 0.0, 1.18], ["O", -2.06, -1.51, -0.23], ["O", -2.06, 1.52, -0.23], ["O", 2.03, 1.51, 0.45], ["O", 2.03, -1.51, 0.45], ["O", 0.27, 3.03, -1.27], ["O", 0.28, -3.05, -1.27], ["O", -0.3, -3.03, 1.49], ["O", -0.3, 3.04, 1.49]]}}}, "notes": {"on all the methods": ["Charges from +1 to −1 were calculated, in a supercell of 80 atoms whose images lie 9.5 Å apart. There, at one mean-value k-point, away from Γ, VASP relaxed 49 defect structures with PBEsol, and then, with r²SCAN, the best at each charge that the defect held. A relaxation stops, often at its first step in the second functional, once it is predicted to gain under 4 meV more in the first or 8 meV in the second (16 after its first step), and that gain is counted. One that runs out of steps may have up to 50 meV left. The size correction (after Kumagai and Oba) uses a static permittivity of 10.1 to 12.5 by axis. Of the structures in PBEsol, 24 began from random places, at charges of +1 and −1, and ten of these came to no usable end. Where PBEsol left other forms near the best there, the lowest few were relaxed in r²SCAN too. Last, two in PBEsol began from the best structure of a nearby charge. That stage found no clearly lower state that is counted.", "Only its likeliest places and some random ones were calculated, so a lower one may have been missed.", "Only the nearest neighbours are listed, so longer bonds may be left out.", "Every value leaves out spin–orbit coupling, which in r²SCAN hardly changes the host's gap.", "The host was relaxed with its symmetry kept. On a coarser k-mesh that both codes took, VASP's gap with the supercell's PAW files differs from our DFT code's in HSE06 by −0.022 eV (−0.5%), and in DD-RSH-CAM by −0.020 eV (−0.4%).", "DD-RSH-CAM's share of exact exchange comes from the electronic permittivity in r²SCAN, and wasn't made self-consistent. Fitted to the screening in the random-phase approximation on r²SCAN's bands, its inverse range is 1.48 Å⁻¹.", "The search can still miss a lower structure. In 91 settled defects of a random sample, twelve further random starting structures at each charge that they held lowered the least energy at some Fermi level by over 0.1 eV in 11, in r²SCAN's first supercell. The median of those falls was 0.4 eV (17% of the gap), and the largest 1.9 eV. Counting unstable charges too, 27 of 424 states fell by over 0.1 eV. This record's values include no such further random structures.", "To scale any error here, 0.1 eV is 2.4% of this crystal's gap in HSE06. The tests and other runs of ours that the methods' notes cite mostly used earlier builds of the programs."], "on r²SCAN": ["Aligned by the mean electrostatic potential, HSE06's valence-band top lies 0.86 eV below r²SCAN's, and its conduction-band bottom 0.34 eV above r²SCAN's, whose gap is 3.00 eV with the supercell's settings. Unless it is said below, a deep level stays put while those edges move, so its depth changes by that edge's shift.", "With r²SCAN, VASP also relaxed the states that are stable or nearly so in a larger supercell, of 160 atoms whose images lie 12.2 Å apart, and corrected them likewise. That changed their energies by −0.01 eV at +1 and +0.02 eV at −1. The results include those changes, while the structures are the first cell's. Any other charge takes the change of the nearest one that was repeated. Counting from the valence-band top, the first cell alone gave (+1/0) shallow, about 0.03 eV from the conduction-band bottom by a hydrogen-like model.", "The level (+1/0) is shallow: no deeper state of its electron was found by a search that began in PBEsol, and a hydrogen-like model with a calculated band mass of 0.26 free-electron masses binds it by roughly 0.03 eV. No negative state was found to be stable in the gap (though the crossing (+1/−1) lies only 0.11 eV inside the conduction band).", "At a charge of +1, it has 2 O at 1.10 to 1.33 Å.", "At a charge of −1 it or the atoms near it can rearrange, but the best such structure that was found misses being stable by 0.25 eV where it comes nearest: it has 2 Ga at 1.65 Å.", "H₂ is taken as no richer than at 1000 K and 1 bar, and all else is at 0 K. With the Fermi level less than 2.22 eV above the valence-band top its energy is below zero, so it would form until it had pushed the Fermi level back.", "HSE06 often makes so wide a gap too narrow, by a few tenths of an eV or, in the widest, by over 2 eV, so levels may lie further from one edge or both than is given, and one just inside the true gap may be missed. The edges' error also passes into the formation energies of charged states, and of those with a shallow or localised carrier.", "The chemical potentials rest on energies at 0 K in r²SCAN, by our DFT code, of the elements, the host and any competing phases, each relaxed within its symmetry and searched for lower magnetic states in small cells. Those phases were picked from lists of known and predicted crystals by earlier calculations and learned potentials' estimates, so one may have been missed. Unmeasured cells that seem to be only the host with a little of the guest weren't counted."], "on HSE06": ["Our DFT code then relaxed the perfect cell and three of the defect's structures in HSE06, on the same lattice. The perfect cell's atoms moved by up to 0.02 Å, which gained 0.04 eV, and the defect's structures were given the same moves beforehand. The valence-band top and the gap of 4.21 eV are HSE06's by our DFT code for the crystal's own cell, whose atoms were relaxed likewise, but on a k-mesh and with its symmetry kept. That widened the gap by 0.01 eV.", "At each structure's end our DFT code searched for a lower electronic state, with the net spin free. The atoms were held in that search, so it can miss a state that is lower only once they have moved. For the states that count it found none more than 0.03 eV lower.", "With r²SCAN, VASP also relaxed the states that are stable or nearly so in a larger supercell, of 160 atoms whose images lie 12.2 Å apart, and corrected them likewise. That changed their energies by −0.01 eV at +1 and +0.02 eV at −1. HSE06 wasn't run in that cell, and its energies at those charges are given the same changes. Any other charge takes the change of the nearest one that was repeated.", "As the Fermi level rises through the gap, the defect's charge goes from +1 to 0. (+1/0) is shallow: no deeper state of its electron was found, and a hydrogen-like model with a calculated band mass of 0.26 free-electron masses binds it by roughly 0.03 eV. No negative state was found to be stable in the gap (though the crossing (+1/−1) lies only 0.20 eV inside the conduction band).", "Counting from the valence-band top, the study from r²SCAN's energies, in HSE06's gap of 4.20 eV on r²SCAN's structure, has (+1/0) shallow, about 0.03 eV from the conduction-band bottom by a hydrogen-like model.", "At a charge of +1, it has 2 O at 1.10 to 1.33 Å.", "At a charge of −1 it can rearrange, but the best such structure that was found misses being stable by 0.42 eV where it comes nearest: it has 2 Ga at 1.68 Å.", "In HSE06 some of the charge is in a band at a charge of 0, so that state is left out.", "The defect's own relaxation in HSE06 gained 0.02 eV at +1 and 0.03 eV at −1.", "From H₂ gas at 1000 K and 1 bar, whatever else that would form, H⁺ costs −2.29 eV with the Fermi level at the valence-band top.", "These further numbers aren't settled. A state at a charge of 0 isn't counted, since some of the charge is in a band. If it is counted, then by HSE06's own states, at +1, 0 and −1, (+1/0) lies 0.54 eV inside the conduction band. The energy of so spread an electron depends on the cell. At its one k-point, the perfect crystal's lowest empty level lies 0.87 eV above the conduction-band bottom, and the electron gains up to 0.16 eV by exchange with itself.", "A shallow level's depth isn't the hybrid's own, since the model takes the mass and permittivity that the study in r²SCAN used. HSE06 often makes so wide a gap too narrow, by a few tenths of an eV or, in the widest, by over 2 eV, so levels may lie further from one edge or both than is given, and one just inside the true gap may be missed."], "on DD-RSH-CAM": ["Our DFT code then relaxed the perfect cell and three of the defect's structures in DD-RSH-CAM, on the same lattice. The perfect cell's atoms moved by up to 0.06 Å, which gained 0.19 eV, and the defect's structures were given the same moves beforehand. The valence-band top and the gap of 5.72 eV are DD-RSH-CAM's by our DFT code for the crystal's own cell, whose atoms were relaxed likewise, but on a k-mesh and with its symmetry kept. That widened the gap by 0.04 eV. DD-RSH-CAM's share of exact exchange falls from 100% at short range to 26% at long range, which is the inverse of the crystal's electronic permittivity, and is half way between at 0.3 Å.", "At each structure's end our DFT code searched for a lower electronic state, with the net spin free. The atoms were held in that search, so it can miss a state that is lower only once they have moved. For the states that count it found none more than 0.03 eV lower.", "With r²SCAN, VASP also relaxed the states that are stable or nearly so in a larger supercell, of 160 atoms whose images lie 12.2 Å apart, and corrected them likewise. That changed their energies by −0.01 eV at +1 and +0.02 eV at −1. DD-RSH-CAM wasn't run in that cell, and its energies at those charges are given the same changes. Any other charge takes the change of the nearest one that was repeated.", "As the Fermi level rises through the gap, the defect's charge goes from +1 to −1. (+1/−1) lies 5.51 eV above the valence-band top and 0.21 eV below the conduction-band bottom. It takes more than one electron at once (negative U), and there the charge 0 lies 0.18 eV higher by a hydrogen-like estimate.", "Counting from the valence-band top, the study from r²SCAN's energies, in HSE06's gap of 4.2 eV, has (+1/0) shallow, about 0.03 eV from the conduction-band bottom by a hydrogen-like model.", "At a charge of +1, it has 1 O at 1.07 Å. At a charge of −1, it has 2 Ga at 1.69 Å.", "In DD-RSH-CAM some of the charge is in a band at a charge of 0, so that state is left out.", "The defect's own relaxation in DD-RSH-CAM gained 0.05 eV at +1 and 0.05 eV at −1.", "From H₂ gas at 1000 K and 1 bar, whatever else that would form, H⁺ costs −3.48 eV with the Fermi level at the valence-band top.", "A charge of 0 came out stable in r²SCAN, and here its energy is only an estimate, so the level that skips it may be false.", "In our tests on oxides of Zn, Cd or main-group metals, DD-RSH-CAM's gap was usually wider than the measured one, in nine of them by 0.7 eV on average. So this gap may be too wide, and levels may lie nearer one edge or both than is given."]}, "run_times": ["HSE06 single point, with a search for lower states, in our DFT code (80 atoms): 13 s on one H100.", "HSE06 relaxation, with a search for lower states, in our DFT code, 4 runs (80 to 81 atoms): 15 to 24 s each on one H100.", "HSE06 band edges of the host in our DFT code (10 atoms): 18 s on 16 vCPUs (AMD EPYC).", "HSE06 relaxation of the host's own cell in our DFT code (10 atoms): 97 s on 8 vCPUs (Intel Xeon).", "HSE06 band edges of the host in our DFT code (10 atoms): 29 s on 8 vCPUs (AMD EPYC).", "DD-RSH-CAM single point, with a search for lower states, in our DFT code (80 atoms): 28 s on one H100.", "DD-RSH-CAM relaxation, with a search for lower states, in our DFT code, 4 runs (80 to 81 atoms): 19 to 34 s each on one H200.", "DD-RSH-CAM band edges of the host in our DFT code (10 atoms): 24 s on 16 vCPUs (AMD EPYC).", "DD-RSH-CAM relaxation of the host's own cell in our DFT code (10 atoms): 240 s on 8 vCPUs (Intel Xeon).", "DD-RSH-CAM band edges of the host in our DFT code (10 atoms): 210 s on 8 vCPUs (Intel Xeon).", "HSE06 single point of a reference in our DFT code (2 atoms): 5 s on 8 vCPUs (AMD EPYC).", "DD-RSH-CAM single point of a reference in our DFT code (2 atoms): 6 s on 8 vCPUs (AMD EPYC).", "r²SCAN single point, with a search for lower states, in our DFT code, 2 runs (80 to 81 atoms): 32 to 33 s each on 8 vCPUs (AMD EPYC).", "r²SCAN single point of a reference in our DFT code (2 atoms): 4 s on 8 vCPUs (AMD EPYC)."]}